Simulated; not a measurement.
{"formula": "MnP3O9", "space_group": "P2_12_12_1", "property": "altermagnetism and spin splitting", "method": {"name": "r²SCAN+U (U = 1.7 eV on Mn)", "program": "dft", "known_error": "Its classing of a given order agreed with a second analysis for all 137 antiferromagnets in our tests, and r²SCAN overstated the largest splitting by 40% in the one metal that we set against photoemission (Yang et al., arXiv:2405.12575)."}, "notes": ["These values belong to the calculated collinear order, which may well not be the real one, and another order would have others.", "In the calculated order, spins are opposed in all of the Mn–Mn pairs at 5.11 Å and in none at 5.24 Å. The real crystal's pattern can be another.", "The remaining notes are on the crystal's structure and ground state.", "In our tests on oxides, the gap in r²SCAN with a U missed measured ones by 0.5 eV on average, and was about as often too wide as too narrow.", "r²SCAN+U can choose the wrong magnetic order, or give one to a crystal that really has none."], "caution": "Some of these results are doubtful; see the notes after them.", "structure": {"cell": {"a": 8.285, "b": 8.324, "c": 8.873}, "sites": [["Mn", "4a", 0.1399, 0.1359, 0.3543], ["P", "4a", 0.0322, 0.6803, 0.8056], ["P", "4a", 0.1738, 0.5058, 0.3042], ["P", "4a", 0.2051, 0.1995, 0.9449], ["O", "4a", 0.0432, 0.2325, 0.8513], ["O", "4a", 0.0923, 0.1172, 0.5917], ["O", "4a", 0.0902, 0.5892, 0.177], ["O", "4a", 0.0936, 0.3618, 0.3723], ["O", "4a", 0.1341, 0.8178, 0.8624], ["O", "4a", 0.1508, 0.5406, 0.7469], ["O", "4a", 0.1614, 0.1675, 0.1027], ["O", "4a", 0.1873, 0.912, 0.3572], ["O", "4a", 0.2104, 0.6272, 0.4374]], "relaxed_in": "r²SCAN+U (U = 1.7 eV on Mn)", "starting_structure": "a calculated one from the Materials Project"}, "values": {"is_altermagnet": true, "largest_spin_moment_within_a_sphere_μB": 3.35, "wave_type": "d", "mean_splitting_in_the_top_1_eV_of_filled_states_eV": 0.004, "mean_splitting_in_the_bottom_1_eV_of_empty_states_eV": 0.0, "largest_splitting_in_those_filled_states_eV": 0.043, "is_clearly_below_other_sorts_of_order": false, "best_other_order_less_best_altermagnet_meV_per_magnetic_atom": null}, "ground_state": {"method": "r²SCAN+U", "program": "dft", "energy_above_hull_meV_per_atom": 9, "magnetic_order": "antiferromagnetic"}, "notes_on_the_results": {"notes": ["It is an altermagnet, of d-wave type. No translation or inversion takes one spin's atoms to the other's, but a twofold screw rotation does. So the two spins' bands are split, with a sign that changes across two surfaces through Γ. Of the orders that were searched, the best that isn't an altermagnet came out no higher than it. That compares the best order of each sort on the structure and k-points of the search's rougher runs, and so leaves out what each gains by relaxing. An order that alternates from cell to cell is no altermagnet. For each of the 7 distinct ways to double the cell, the one that is most like this order was also run, with no atom moved from this order's own relaxed structure. The lowest of those, which alternates across the (010) planes, lies within 0.5 meV per Mn of it, which is too close to rank.", "The splittings leave out spin–orbit coupling, and are between each band and the same band of the other spin at its k-point. A mean splitting is over a mesh of 251 k-points that is skewed to keep off the planes where symmetry allows no splitting. The largest splitting found in the top 1 eV of the filled states is 0.043 eV, between −0.93 and −0.88 eV from the valence top, at a point near k = (0.28, 0.3, 0.32). Bands are paired in order of energy, which understates a splitting where they cross. Here k is in the reciprocal axes of the conventional cell.", "The remaining notes are on the crystal's structure and ground state.", "The crystal lies 9 meV per atom above another structure of this formula, one from the Materials Project in space group Pccn."]}, "run_times": {"this_property": ["r²SCAN+U single point with band energies (52 atoms, 72 k-points, bands at 125 k-points, spin-polarised): 3.8 min on 16 vCPUs (Intel Xeon).", "r²SCAN+U single point, 8 runs (spin-polarised): from 35 s to 1.7 min (both of those: 104 atoms, 16 k-points) on 16 vCPUs, summing to 7.8 min.", "Together these used 3.1 vCPU-hours."]}}